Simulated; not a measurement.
{"formula": "MnRhPt2", "space_group": "P4/mmm", "property": "electric field gradients and quadrupole couplings", "method": {"name": "r²SCAN", "program": "dft", "known_error": "These runs use the DFT code's usual PAW data, as the ground state did."}, "notes": ["The gradients are for atoms at rest. Vzz is the tensor's principal value of largest size. A coupling is the size of eQVzz/h, for the isotope's tabulated quadrupole moment Q (Stone, IAEA, INDC(NDS)-0833, 2021).", "Spin–orbit coupling is left out, which can move the gradients at and beside Pt. In our tests it moved some heavy elements' by next to nothing, and Bi's in Bi₂Se₃ by over half.", "We haven't compared a gradient at Pt with measurement, so the known error doesn't cover it.", "The gradients are those of the magnetic state, whose order, uneven filling of the orbitals or slight distortion can give a site a gradient or an asymmetry that the structure's symmetry forbids. Where it makes a site's atoms differ, the largest is given. An NQR line leaves out the hyperfine field of that order, which would split it.", "The remaining notes are on the crystal's structure and ground state.", "r²SCAN can give a metal moments that are too large, or that the real one lacks, and can choose the wrong order."], "caution": "Some of these results are doubtful; see the notes after them.", "structure": {"cell": {"a": 3.858, "c": 3.909}, "sites": [["Mn", "1a", 0, 0, 0], ["Rh", "1c", 0.5, 0.5, 0], ["Pt", "2e", 0, 0.5, 0.5]], "relaxed_in": "r²SCAN", "starting_structure": "a calculated one from the Open Quantum Materials Database"}, "values": {"sites": {"Mn": {"Vzz_1e21_V_per_m2": -0.56, "asymmetry": 0.0, "isotope": "55Mn", "quadrupole_coupling_size_MHz": 4.5, "highest_NQR_line_MHz": 1.35}, "Rh": {"Vzz_1e21_V_per_m2": -0.83, "asymmetry": 0.0}, "Pt": {"Vzz_1e21_V_per_m2": -4.86, "asymmetry": 0.43, "Vzz_axis": "at right angles to c"}}}, "ground_state": {"method": "r²SCAN", "program": "dft", "energy_above_hull_meV_per_atom": 10, "magnetic_order": "antiferromagnetic"}, "notes_on_the_results": {"notes": ["By Löwdin's projections in the DFT code, Pt's d orbitals hold 8.96 electrons, and dxy + dx²−y² − (dxz + dyz)/2 − dz² is +0.07, with z along the axis of Vzz. These counts move charge from anions to cations, so they compare only between sites with like neighbours, and to about 0.03 electron. A positive imbalance makes Vzz more positive, but uneven p orbitals, which aren't counted, often outweigh it.", "The gradient at Pt is what is left of large parts that cancel.", "At Mn and Rh, a coarser mesh of k-points may change the gradient by up to a quarter, or by 0.04 × 10²¹ V/m² where it is small."]}, "run_times": {"this_property": ["r²SCAN single point with electric field gradients (8 atoms, 3,388 k-points, spin-polarised): 86 s on 16 vCPUs (Intel Xeon).", "r²SCAN single point with electric field gradients on a coarser k-mesh as a check (8 atoms, 1,568 k-points, spin-polarised): 1.8 min on 4 vCPUs (Intel Xeon).", "r²SCAN single point (8 atoms, 810 k-points, spin-polarised): 49 s on 4 vCPUs (AMD EPYC).", "Together these used 33 vCPU-minutes."]}}